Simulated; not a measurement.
{"material": "amorphous Sb₅₄Se₄₆", "nominal_atomic_percent": {"Sb": 54.0, "Se": 46.0}, "how_its_cells_were_made": "A learned potential (a NEP) cooled 6 melts of about 100 atoms (starting temperature 1200 K) at 0.7 K/ps, under 0.3 GPa, and another, PET-MAD, annealed them. VASP, in r²SCAN+rVV10 without spin, then relaxed each glass's atoms and volume at 0 K. The melts were cooled under a load, which was chosen to bring six trial glasses near their measured densities. So fast a quench leaves more disorder than a real glass has, and the composition may really crystallise or unmix.", "cells": 6, "density": {"method": "The volume that VASP's r²SCAN+rVV10 gave after the learned potential's quench.", "known_error": "It was about 4% under the measured density in 32 chalcogenide glasses and films.", "g_per_cm3": 5.58}, "thermal_conductivity": {"method": "Calculated by the harmonic theory of Allen and Feldman, in r²SCAN+rVV10 without spin, by our plane-wave PAW DFT code. That relaxed each cell's atoms again at its volume, to 0.003 eV/Å, and found its force constants by perturbation theory, at 300 eV and Γ. They were interpolated to 4×4×4 wavevectors, with the long-ranged forces of the Born charges. Those forces are left out in cells 1, 5 and 6, where the filled and empty levels at that k-point, which may be a defect's, lie within 0.5 eV, and the levels there are smeared by 0.05 eV. A mode's diffusivity sums its couplings to the others by the heat flux, and we gave that sum's delta function a Gaussian's standard deviation of 0.31 to 0.34 meV, which is four spacings of the lower half of the modes. The modes have Bose–Einstein statistics, and the structure is frozen at every temperature. Anharmonicity, the long free paths of sound waves, any electrons' heat and a film's interfaces are left out.", "known_error": "It usually reads low, and it failed its check on changes. For about 35 chalcogenide glasses and films at room temperature, it gave a median of about 0.75 of the measured value, and 0.6 to 1.15 for eight in ten. Most bulk selenides read about 0.7, as did Ge₂Sb₂Te₅, the best-measured film, while one laboratory's films and two Te-rich glasses mostly read high. It followed the changes among bulk Ge–Ga–Se glasses, but among like tellurides it did worse than assuming none. Other temperatures are unchecked, and many such glasses soften or crystallise below 600 K.", "numerical_tests": "In tests on about ten chalcogenide cells, another k-point moved the value at 300 K by up to 4%, and the recommended 500 eV by about 1% at most. Leaving out the Born charges' forces lowered it by 2 to 6%. VASP's force constants, with our own sum, gave 7% more in one cell. Twice the atoms moved GeSe₂'s by −1 ± 3%.", "cautions": ["Some of these results are doubtful; see the notes after them."], "at_300_k_w_per_m_k": 0.191, "its_standard_error_over_the_cells": 0.004, "by_cell_at_300_k_w_per_m_k": {"1": 0.194, "2": 0.177, "3": 0.188, "4": 0.2, "5": 0.19, "6": 0.2}, "thermal_diffusivity_at_300_k_mm2_per_s": 0.145, "by_temperature_w_per_m_k": {"100 K": 0.174, "150 K": 0.184, "200 K": 0.188, "250 K": 0.19, "300 K": 0.191, "400 K": 0.193, "500 K": 0.193, "600 K": 0.193}, "notes_on_the_results": {"cautions": ["In cells 2 and 5, some interpolated modes away from Γ are imaginary, and are left out.", "In cell 5, halving or doubling the Gaussian changes the value at 300 K by 12%.", "In cells 2 and 5, halving or doubling the Gaussian changes the value at 100 K by 11 to 14%."]}}, "minimum_thermal_conductivity": {"method": "Cahill and Pohl's formula, for comparison, with the speeds of sound from Voigt's averages of VASP's r²SCAN+rVV10 elastic constants. For those a learned potential proposed how the ions follow a strain.", "known_error": "It reads high. For about 35 chalcogenides, the value at 300 K was a median 1.3 times the measured one, and 1.1 to 2.1 for eight in ten. Such cells' Young's moduli average about 14% under the measured ones, so the speeds are probably a little low.", "longitudinal_and_transverse_speeds_km_per_s": [2.45, 1.32], "at_300_k_w_per_m_k": 0.29, "at_high_temperature_w_per_m_k": 0.29}, "thermodynamics": {"method": "Our harmonic sums over the same r²SCAN+rVV10 modes of our DFT code, at constant volume.", "known_error": "They weren't checked against measurements. They leave out anharmonicity, expansion, the glass transition and the configurational entropy.", "heat_capacity_j_per_g_k": {"100 K": 0.194, "150 K": 0.218, "200 K": 0.229, "250 K": 0.234, "300 K": 0.237, "400 K": 0.24, "500 K": 0.242, "600 K": 0.242}, "vibrational_entropy_at_300_k_j_per_k_and_mole_of_atoms": 46.0, "zero_point_energy_mev_per_atom": 20.4}, "vibrations": {"method": "Our sums over the same harmonic r²SCAN+rVV10 modes and Allen–Feldman diffusivities of our DFT code, with the cells pooled. A participation ratio is 1 where all atoms share a mode's energy equally.", "known_error": "They weren't checked against measurements. In four cells of various glasses, VASP's wavenumbers agreed within about 5 cm⁻¹ (root mean square). So small a cell describes the lowest band poorly, and overstates a localised mode's participation ratio.", "columns": ["per cent of the modes", "their mean diffusivity in mm²/s", "per cent of the conductivity at 300 K", "their mean participation ratio at Γ", "per cent of the infrared intensity at Γ, by the Born charges of cells 2, 3 and 4"], "by_wavenumber_per_cm": {"0 to 20": [2.5, 0.624, 11.3, 0.43, 1.0], "20 to 40": [9.9, 0.318, 22.3, 0.5, 3.4], "40 to 60": [13.8, 0.223, 21.8, 0.51, 6.2], "60 to 80": [13.4, 0.167, 15.8, 0.47, 7.4], "80 to 100": [11.5, 0.129, 10.4, 0.4, 10.7], "100 to 120": [6.6, 0.085, 3.9, 0.27, 10.6], "120 to 140": [6.1, 0.066, 2.8, 0.18, 11.0], "140 to 160": [10.4, 0.055, 3.9, 0.23, 15.0], "160 to 180": [9.1, 0.055, 3.4, 0.21, 14.9], "180 to 200": [8.6, 0.052, 3.0, 0.22, 12.8], "200 to 220": [7.0, 0.032, 1.5, 0.14, 5.8], "220 to 240": [1.2, 0.012, 0.1, 0.06, 1.4]}}, "dielectric_response": {"method": "Perturbation theory in r²SCAN+rVV10 by our DFT code, on one shifted k-point, with the ions' part from the harmonic modes at Γ. One soft mode can dominate that part in a cell, so these are medians over cells 2, 3 and 4.", "known_error": "These weren't checked against measurements, and defect levels in a quenched cell's gap can inflate them. In 99 chalcogenide cells the electronic constant was a median 6% above that of a method in VASP, and the static one 9%. In cells 2, 3 and 4, the program warned that the k-points may be too few for this response.", "electronic_dielectric_constant": 17.5, "static_dielectric_constant": 47.0, "mean_born_charges_e": {"Sb": 2.21, "Se": -2.6}}, "run_times": ["r²SCAN+rVV10 relaxation, perturbation theory and Allen–Feldman sums in our DFT code, 3 runs (100 atoms): 987 to 1,109 s each on 16 vCPUs (AMD EPYC).", "r²SCAN+rVV10 relaxation, perturbation theory with a field and Allen–Feldman sums in our DFT code, 3 runs (100 atoms): 1,131 to 1,144 s each on 16 vCPUs (AMD EPYC)."]}